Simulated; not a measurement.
{"formula": "Mn5Se8", "space_group": "P-3m1", "property": "Bader charges", "method": {"name": "r²SCAN, with Bader's analysis of the density", "program": "our DFT code", "known_error": "In our tests on over 100 crystals, our DFT code's and VASP's mean charges of an element differed by 0.01 e in the median, and by about 0.3 e at most, in perchlorates, where our DFT code's match a calculation with all the electrons."}, "notes": ["Sites are numbered by element in the order of the structure's list, and are given only where an element's atoms differ by 0.05 e or more.", "A Bader charge is not an oxidation state: in a salt it's usually smaller, and in an alloy it also counts how the atoms share the space.", "Our own script averages the atoms' charges, and gives any maximum of the density on a bond between two like atoms of a non-metal or metalloid to those atoms.", "Electrons between the atoms, as in an electride, count as an atom's unless the density has a maximum there.", "The remaining notes are on the crystal's structure and ground state.", "Without a U, r²SCAN can turn an insulating sulfide or selenide with moments into a metal, as r²SCAN did GaV₄S₈ in our tests, though most such metals had no gap in HSE06 either.", "r²SCAN can give a metal moments that are too large, or that the real one lacks, and can choose the wrong order.", "r²SCAN's large moments on Mn made several metals' volumes over 5% too large in our tests."], "caution": "The crystal's structure or ground state is in some doubt; see the notes after the results.", "structure": {"cell": {"a": 7.319, "c": 6.078}, "sites": [["Mn", "1a", 0, 0, 0], ["Mn", "1b", 0, 0, 0.5], ["Mn", "3e", 0.5, 0, 0], ["Se", "2d", "1/3", "2/3", 0.2194], ["Se", "6i", 0.1648, 0.8352, 0.7591]], "relaxed_in": "r²SCAN", "starting_structure": "a calculated one, made by putting other elements into a structure from the Materials Project or the Crystallography Open Database and relaxing it with the learned potential PET-OMat"}, "values": {"mean_charges_e": {"Mn": 1.18, "Se": -0.74}, "charges_of_unlike_sites_e": {"Se1": -0.69, "Se2": -0.76}, "mean_basin_volumes_Å3": {"Mn": 10.9, "Se": 28.4}}, "ground_state": {"method": "r²SCAN", "program": "our DFT code", "energy_above_hull_meV_per_atom": 25, "magnetic_order": "ferromagnetic"}, "notes_on_the_results": {"notes": ["The remaining notes are on the crystal's structure and ground state.", "Another structure of this formula, one built by analogy with a form of V₅Se₈, in space group C2/m, lies 7 meV per atom below the crystal.", "The Mn ions lie on a symmetry axis and, by a rough count from the net moment, may have their d level partly filled, and no run started from a Jahn–Teller distortion that alternates from ion to ion. So r²SCAN could have missed a gap that needs such a distortion, or an order of the orbitals or charges."]}, "run_times": {"this_property": ["Our DFT code, r²SCAN single point with Bader charges (13 atoms, 384 k-points, spin-polarised): 53 s on 16 vCPUs (AMD EPYC)."]}}